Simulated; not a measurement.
{"series": "Loss of a proton from Te(VI) with n × peroxide, at a net charge of −1", "what_changes": "the number of ligands, n", "about": "These values are gathered from the members' own records, and the series may have further members that aren't given here. A pair of members is compared in the methods that have both. The methods disagree on it if two put it in opposite orders, each by more than any stated margin, and it's otherwise too close to tell if one is within that margin. Signs are counted likewise. A percentage is null where the mean size is within the margin. Agreement between methods doesn't show that they're right.", "quantities": [{"quantity": "pKa, with 12 outer waters", "methods_and_checks": ["Single points in def2-TZVPD and SMD water, with any CCSD(T) in a local approximation (DLPNO) and near its basis limit, on B3LYP-D4's structures and vibrations of the lowest forms that a learned potential proposed, at 25 °C. Any CCSD(T) has ωB97M-V's outer waters. All methods share their arrangements, which scatter by about 6 kJ/mol a solute, so small differences between members may be chance. Against 183 pKa values of complexes and oxoacids that were measured, or follow from measured constants, ωB97M-V's values with 12 outer waters were 1.6 powers of ten off on average (26% of their mean size), with a mean error of −0.3. The other methods' average misses were: PBE0-D3(BJ) 2.2, r²SCAN-D4 2.6, CCSD(T) 2.1 (on 81). Between like-charged cases that differ only in the ion or the ligand, the 1548 changes were off by 55% of their measured mean size, and 90% of the 1221 of a power of ten or more had the right sign. Within one oxidation state, the 563 changes were off by 80% of their measured mean size, and 85% of the 362 of a power of ten or more had the right sign. The check of ωB97M-V, whose marks were 2 powers of ten, 50% and 85%, was missed. "], "members": [{"member": "n = 1", "note": "[TeO(HO₂)(OH)₄]⁻ ⇌ [TeO₂(HO₂)(OH)₃]²⁻ + H⁺.", "ωB97M-V": 10.0, "PBE0-D3(BJ)": 8.7, "r²SCAN-D4": 8.5, "CCSD(T)": 9.7}, {"member": "n = 2", "note": "[TeO(HO₂)₂(OH)₃]⁻ ⇌ [TeO₂(HO₂)₂(OH)₂]²⁻ + H⁺.", "ωB97M-V": 9.4, "PBE0-D3(BJ)": 8.4, "r²SCAN-D4": 8.2, "CCSD(T)": 9.1}], "agreement": {"margin": 0.5, "all methods": {"on_each_member's_sign": {"agree": 2, "disagree": 0}, "on_each_pair's_order": {"agree": 0, "disagree": 0, "too_close_to_tell": 1}}, "PBE0-D3(BJ) against ωB97M-V": {"on_each_member's_sign": {"agree": 2, "disagree": 0}, "on_each_pair's_order": {"agree": 0, "disagree": 0, "too_close_to_tell": 1}, "mean_difference": -1.15, "mean_absolute_difference_as_percent_of_the_mean_size": 11.9, "mean_absolute_difference_in_changes_between_members_as_percent_of_their_mean_size": 50.0}, "r²SCAN-D4 against ωB97M-V": {"on_each_member's_sign": {"agree": 2, "disagree": 0}, "on_each_pair's_order": {"agree": 0, "disagree": 0, "too_close_to_tell": 1}, "mean_difference": -1.35, "mean_absolute_difference_as_percent_of_the_mean_size": 13.9, "mean_absolute_difference_in_changes_between_members_as_percent_of_their_mean_size": 50.0}, "CCSD(T) against ωB97M-V": {"on_each_member's_sign": {"agree": 2, "disagree": 0}, "on_each_pair's_order": {"agree": 1, "disagree": 0}, "mean_difference": -0.3, "mean_absolute_difference_as_percent_of_the_mean_size": 3.1, "mean_absolute_difference_in_changes_between_members_as_percent_of_their_mean_size": 0.0}}}, {"quantity": "pKa, with no outer waters", "methods_and_checks": ["Single points in def2-TZVPD and SMD water, with any CCSD(T) in a local approximation (DLPNO) and near its basis limit, on B3LYP-D4's structures and vibrations of the lowest forms that a learned potential proposed, at 25 °C. Each species' form was chosen by ωB97M-V, allowing for outer waters, and so needn't be its lowest without them, or in another method. Against 184 pKa values of complexes and oxoacids that were measured, or follow from measured constants, ωB97M-V's values with no outer waters were 3.7 powers of ten off on average (61% of their mean size), with a mean error of −1.6. The other methods' average misses were: PBE0-D3(BJ) 3.7, r²SCAN-D4 3.6, LC-ωPBE-D3(BJ) 3.8, CCSD(T) 4.3 (on 98). Between like-charged cases that differ only in the ion or the ligand, the 1583 changes were off by 91% of their measured mean size, and 87% of the 1256 of a power of ten or more had the right sign. Within one oxidation state, the 564 changes were off by 118% of their measured mean size, and 85% of the 363 of a power of ten or more had the right sign. The check of ωB97M-V, whose marks were 2 powers of ten, 50% and 85%, was missed. "], "members": [{"member": "n = 1", "note": "[TeO(HO₂)(OH)₄]⁻ ⇌ [TeO₂(HO₂)(OH)₃]²⁻ + H⁺.", "ωB97M-V": 11.1, "PBE0-D3(BJ)": 13.7, "r²SCAN-D4": 12.5, "LC-ωPBE-D3(BJ)": 13.7, "CCSD(T)": 12.4}, {"member": "n = 2", "note": "[TeO(HO₂)₂(OH)₃]⁻ ⇌ [TeO₂(HO₂)₂(OH)₂]²⁻ + H⁺.", "ωB97M-V": 9.2, "PBE0-D3(BJ)": 11.8, "r²SCAN-D4": 10.8, "LC-ωPBE-D3(BJ)": 11.7, "CCSD(T)": 10.5}], "agreement": {"margin": 0.5, "all methods": {"on_each_member's_sign": {"agree": 2, "disagree": 0}, "on_each_pair's_order": {"agree": 1, "disagree": 0}}, "PBE0-D3(BJ) against ωB97M-V": {"on_each_member's_sign": {"agree": 2, "disagree": 0}, "on_each_pair's_order": {"agree": 1, "disagree": 0}, "mean_difference": 2.6, "mean_absolute_difference_as_percent_of_the_mean_size": 25.6, "mean_absolute_difference_in_changes_between_members_as_percent_of_their_mean_size": 0.0}, "r²SCAN-D4 against ωB97M-V": {"on_each_member's_sign": {"agree": 2, "disagree": 0}, "on_each_pair's_order": {"agree": 1, "disagree": 0}, "mean_difference": 1.5, "mean_absolute_difference_as_percent_of_the_mean_size": 14.8, "mean_absolute_difference_in_changes_between_members_as_percent_of_their_mean_size": 10.5}, "LC-ωPBE-D3(BJ) against ωB97M-V": {"on_each_member's_sign": {"agree": 2, "disagree": 0}, "on_each_pair's_order": {"agree": 1, "disagree": 0}, "mean_difference": 2.55, "mean_absolute_difference_as_percent_of_the_mean_size": 25.1, "mean_absolute_difference_in_changes_between_members_as_percent_of_their_mean_size": 5.3}, "CCSD(T) against ωB97M-V": {"on_each_member's_sign": {"agree": 2, "disagree": 0}, "on_each_pair's_order": {"agree": 1, "disagree": 0}, "mean_difference": 1.3, "mean_absolute_difference_as_percent_of_the_mean_size": 12.8, "mean_absolute_difference_in_changes_between_members_as_percent_of_their_mean_size": 0.0}}}]}